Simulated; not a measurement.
{"formula": "BaEuAg2Se2F2", "space_group": "P4mm", "property": "electric field gradients and quadrupole couplings", "method": {"name": "r²SCAN", "program": "dft", "known_error": "In our tests on 74 crystals, none a known magnet or with a U, 83 quadrupole couplings lay typically 10% from the measured ones, but small ones can be far off, and in four salts with nearly degenerate d orbitals Fe's Mössbauer splittings were mostly 1.6 to 3 times too large."}, "notes": ["The gradients are for atoms at rest. Vzz is the tensor's principal value of largest size. A coupling is the size of eQVzz/h, for the isotope's tabulated quadrupole moment Q (Stone, IAEA, INDC(NDS)-0833, 2021). A site's number counts its element's sites in the structure's order.", "Spin–orbit coupling is left out, which can move the gradients at and beside Eu. In our tests it moved some heavy elements' by next to nothing, and Bi's in Bi₂Se₃ by over half.", "We haven't compared a gradient at Eu with measurement, so the known error doesn't cover it.", "The gradients are those of the magnetic state, whose order, uneven filling of the orbitals or slight distortion can give a site a gradient or an asymmetry that the structure's symmetry forbids. Where it makes a site's atoms differ, the largest is given. An NQR line leaves out the hyperfine field of that order, which would split it.", "The remaining notes are on the crystal's structure and ground state.", "r²SCAN can make the volume of a compound of divalent Eu 5% too small.", "r²SCAN can choose the wrong magnetic order in a metal."], "caution": "Some of these results are doubtful; see the notes after them.", "values": {"sites": {"Ag": {"Vzz_1e21_V_per_m2": -1.39, "asymmetry": 0.93}, "Ba": {"Vzz_1e21_V_per_m2": 0.78, "asymmetry": 0.0, "Vzz_axis": "along c", "isotope": "137Ba", "quadrupole_coupling_size_MHz": 4.45, "highest_NQR_line_MHz": 2.22}, "Eu": {"Vzz_1e21_V_per_m2": 8.15, "asymmetry": 0.0, "isotope": "151Eu", "quadrupole_coupling_size_MHz": 178, "highest_NQR_line_MHz": 53.4}, "Se1": {"Vzz_1e21_V_per_m2": 5.79, "asymmetry": 0.0}, "Se2": {"Vzz_1e21_V_per_m2": 9.12, "asymmetry": 0.0}, "F": {"Vzz_1e21_V_per_m2": -1.49, "asymmetry": 0.72}}}, "structure": {"cell": {"a": 4.233, "c": 9.423}, "sites": [["Ag", "2c", 0.5, 0, 0], ["Ba", "1a", 0, 0, 0.3541], ["Eu", "1b", 0.5, 0.5, 0.6656], ["Se", "1a", 0, 0, 0.8103], ["Se", "1b", 0.5, 0.5, 0.1925], ["F", "2c", 0.5, 0, 0.5225]], "relaxed_in": "r²SCAN", "starting_structure": "a calculated one from the Open Quantum Materials Database"}, "ground_state": {"method": "r²SCAN", "program": "dft", "energy_above_hull_meV_per_atom": 20, "magnetic_order": "ferromagnetic", "kind_of_order_is_decided_in_this_method": false}, "notes_on_the_results": {"notes": ["At Ag, Eu, Se1, Se2 and F, a coarser mesh of k-points may change the gradient by up to a quarter, or by 0.04 × 10²¹ V/m² where it is small.", "Where the asymmetry is near 1, Vzz's sign and axis say little.", "The remaining notes are on the crystal's structure and ground state.", "The magnetic order is undecided, since the lowest states are too close to rank with confidence.", "r²SCAN puts europium's filled 4f states too high, which often closes a gap, and then makes its magnetic order unreliable. In that functional the crystal's electrons nearly fill whole bands, so the real one may well be a semiconductor."]}, "run_times": {"this_property": ["r²SCAN single point with electric field gradients, 2 runs (8 atoms, spin-polarised): 83 s (1,152 k-points) and 6.5 min (2,352 k-points) on 16 vCPUs (Intel Xeon)."]}}